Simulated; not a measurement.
{"formula": "BaCa2Ir", "space_group": "Cmcm", "property": "electric field gradients and quadrupole couplings", "method": {"name": "r²SCAN+rVV10", "program": "dft", "known_error": "These runs use's own PAW data, which differ from the ground state's."}, "notes": ["The gradients are for atoms at rest. Vzz is the tensor's principal value of largest size. A coupling is the size of eQVzz/h, for the isotope's tabulated quadrupole moment Q (Stone, IAEA, INDC(NDS)-0833, 2021).", "Spin–orbit coupling is left out, which can move the gradients at and beside Ir. In our tests it moved some heavy elements' by next to nothing, and Bi's in Bi₂Se₃ by over half."], "caution": "Some of these results are doubtful; see the notes after them.", "values": {"sites": {"Ba": {"Vzz_1e21_V_per_m2": -3.48, "asymmetry": 0.15, "isotope": "137Ba", "quadrupole_coupling_size_MHz": 19.8, "highest_NQR_line_MHz": 9.96}, "Ca": {"Vzz_1e21_V_per_m2": 1.91, "asymmetry": 0.16, "isotope": "43Ca", "quadrupole_coupling_size_MHz": 1.88, "highest_NQR_line_MHz": 0.402}, "Ir": {"Vzz_1e21_V_per_m2": -14.0, "asymmetry": 0.46, "Vzz_axis": "along c", "isotope": "191Ir", "quadrupole_coupling_size_MHz": 276, "highest_NQR_line_MHz": 143}}}, "structure": {"cell": {"a": 4.215, "b": 13.174, "c": 9.417}, "sites": [["Ba", "4c", 0, 0.0773, 0.25], ["Ca", "8f", 0, 0.3386, 0.0712], ["Ir", "4c", 0, 0.7481, 0.25]], "relaxed_in": "r²SCAN+rVV10", "starting_structure": "a calculated one from the Alexandria database"}, "ground_state": {"method": "r²SCAN+rVV10", "program": "dft", "energy_above_hull_meV_per_atom": 44, "magnetic_order": null}, "notes_on_the_results": {"notes": ["By Löwdin's projections in the DFT code, Ir's d orbitals hold 8.38 electrons, and dxy + dx²−y² − (dxz + dyz)/2 − dz² is +0.02, with z along the axis of Vzz. These counts move charge from anions to cations, so they compare only between sites with like neighbours, and to about 0.03 electron. A positive imbalance makes Vzz more positive, but uneven p orbitals, which aren't counted, often outweigh it.", "The gradient at Ir is less sure than the known error says.", "At Ba and Ca, a coarser mesh of k-points may change the gradient by up to a quarter, or by 0.04 × 10²¹ V/m² where it is small."]}, "run_times": {"this_property": ["r²SCAN+rVV10 single point with electric field gradients (8 atoms, 1,600 k-points): 1.8 min on 4 vCPUs (Intel Xeon).", "r²SCAN+rVV10 single point with electric field gradients on a coarser k-mesh as a check (8 atoms, 750 k-points): 36 s on 4 vCPUs (Intel Xeon).", "r²SCAN+rVV10 single point (8 atoms, 400 k-points): 13 s on 16 vCPUs (AMD EPYC).", "Together these used 13 vCPU-minutes."]}}